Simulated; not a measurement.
{"formula": "CdZnS2", "space_group": "P-4m2", "property": "Seebeck coefficient against doping and temperature", "of": {"carriers": "electrons"}, "method": {"name": "Boltzmann equation at a constant relaxation time, on r²SCAN's bands with spin–orbit coupling", "program": "The DFT code and BoltzTraP2 26.3.1", "known_error": "In our only tests with gaps over 1 eV in r²SCAN, on three oxides and TiCoSb, whose gaps reach 2.2 eV, it fell short of all 14 measured coefficients, typically by a third."}, "notes": ["BoltzTraP2 interpolated the bands from 140 k-points that symmetry leaves distinct, and misses further points near the edges by about 1 meV.", "Each mass is that of one parabolic band with as many electrons and the same conductivity or Seebeck coefficient.", "The values without an axis are for grains of all orientations side by side.", "While one sign of carrier conducts, the coefficient depends on how the relaxation time changes with energy, and not on its length. The second set of values has scattering in proportion to the density of states, which in doped crystals missed measurements by more, nearly always falling short, and sometimes had the wrong sign.", "The highest power factor is sought among the dopings of 10¹⁷ to 10²¹ per cm³ that give the coefficient the carriers' own sign, and leave the Fermi level within 0.5 eV of the gap.", "Doping only moves the Fermi level in the static crystal's bands, which is crude at 10²¹ per cm³. Phonon drag and polarons are left out, and whether the crystal can be so doped or so heated isn't calculated.", "The remaining notes are on the crystal's structure and ground state.", "The gap in r²SCAN is typically 20 to 30% too narrow, by our tests."], "caution": "Some of these results are doubtful; see the notes after them.", "structure": {"cell": {"a": 3.955, "c": 5.705}, "sites": [["Cd", "1a", 0, 0, 0], ["Zn", "1c", 0.5, 0.5, 0.5], ["S", "2g", 0, 0.5, 0.276]], "relaxed_in": "r²SCAN", "starting_structure": "a calculated one from the Materials Project"}, "values": {"net_doping_per_cm3": [1e+18, 1e+19, 1e+20, 1e+21], "seebeck_coefficient_microvolt_per_K": {"300 K": [-273, -107, -28, null], "600 K": [-364, -179, -56, null], "900 K": [-420, -229, -83, null]}, "seebeck_coefficient_with_scattering_by_density_of_states_microvolt_per_K": {"300 K": [-223, -71, -10, null], "600 K": [-310, -130, -23, null], "900 K": [-362, -173, -38, null]}, "seebeck_coefficient_by_axis_microvolt_per_K": {"a": {"300 K": [-273, -107, -28, null], "600 K": [-364, -179, -56, null], "900 K": [-419, -229, -83, null]}, "c": {"300 K": [-274, -107, -29, null], "600 K": [-364, -180, -57, null], "900 K": [-420, -230, -84, null]}}, "conductivity_over_relaxation_time_1e18_per_ohm_m_s": {"300 K": [0.15, 1.4, 11, null], "600 K": [0.14, 1.4, 11, null], "900 K": [0.13, 1.3, 11, null]}, "conductivity_over_relaxation_time_by_axis_1e18_per_ohm_m_s": {"a": {"300 K": [0.15, 1.5, 11, null], "600 K": [0.14, 1.4, 11, null], "900 K": [0.14, 1.3, 11, null]}, "c": {"300 K": [0.15, 1.4, 11, null], "600 K": [0.14, 1.3, 11, null], "900 K": [0.13, 1.3, 11, null]}}, "fermi_level_above_the_conduction_band_bottom_eV": {"300 K": [-0.01, 0.08, 0.37, null], "600 K": [-0.09, 0.06, 0.36, null], "900 K": [-0.18, 0.01, 0.35, null]}, "conductivity_mass_in_electron_masses": {"300 K": [0.19, 0.2, 0.25, null], "600 K": [0.2, 0.21, 0.25, null], "900 K": [0.21, 0.22, 0.26, null]}, "seebeck_mass_in_electron_masses": {"300 K": [0.18, 0.18, 0.2, null], "600 K": [0.18, 0.19, 0.21, null], "900 K": [0.19, 0.19, 0.21, null]}, "highest_power_factor_over_relaxation_time_1e10_W_per_m_K2_s": {"300 K": 1.7, "600 K": 4.6, "900 K": 8.3}, "doping_at_that_power_factor_per_cm3": {"300 K": 7e+18, "600 K": 2e+19, "900 K": 4e+19}, "seebeck_coefficient_at_that_power_factor_microvolt_per_K": {"300 K": -130, "600 K": -134, "900 K": -136}, "gap_of_these_bands_eV": 1.91}, "ground_state": {"method": "r²SCAN", "program": "dft", "energy_above_hull_meV_per_atom": 20, "magnetic_order": "none"}, "notes_on_the_results": {"notes": ["The bands have a gap of 1.91 eV, against a gap of 1.93 eV without spin–orbit coupling.", "Within 0.3 eV of their bottom, the conduction bands have minima at Γ (one valley).", "A null Seebeck coefficient at one doping is where the Fermi level would lie over 0.5 eV beyond the gap, which wasn't calculated.", "The remaining notes are on the crystal's structure and ground state.", "Another structure of this formula, one built by analogy in space group I-42d, lies 12 meV per atom below the crystal."]}, "run_times": {"this_property": ["r²SCAN+SOC single point with band energies, 4 runs (4 atoms, 96 k-points): from 7 s (bands at 8 k-points) to 16 s (bands at 68 k-points) on 4 vCPUs (AMD EPYC), summing to 46 s.", "BoltzTraP2, band interpolation and Boltzmann transport (4 atoms, 10 bands, 140 irreducible k-points): 21 s on 4 vCPUs (AMD EPYC).", "BoltzTraP2, band interpolation and search for valleys (4 atoms, 10 bands, 140 irreducible k-points): 23 s on 4 vCPUs (AMD EPYC).", "Together these used 6.0 vCPU-minutes."]}}